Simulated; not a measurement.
{"formula": "TlNO3", "space_group": "P3_1", "property": "spin–orbit splittings at the band edges", "method": {"name": "r²SCAN with spin–orbit coupling", "program": "dft", "known_error": "In our tests on 11 semiconductors with no atom heavier than tellurium, r²SCAN's split-off energies were typically 5% under the measured ones (in Carrier and Wei, arXiv:cond-mat/0403409), while its gaps are usually too narrow, and its spin splittings have had only one test against measurement (Sakano et al., arXiv:1205.3005)."}, "notes": ["The bands, and so the gap, were made self-consistent with spin–orbit coupling, with no atom moved.", "Coordinates of k are in the reciprocal axes of the conventional cell.", "The remaining notes are on the crystal's structure and ground state.", "The gap in r²SCAN is typically 20 to 30% too narrow, by our tests.", "With spin–orbit coupling a gap in r²SCAN is usually too narrow, so it needn't be nearer the real one than the gap without."], "caution": "The crystal's structure or ground state is in some doubt; see the notes after the results.", "structure": {"cell": {"a": 10.357, "c": 7.295}, "sites": [["Tl", "3a", 0.0878, 0.217, 0], ["Tl", "3a", 0.1127, 0.553, 0.3621], ["Tl", "3a", 0.4496, 0.2395, 0.387], ["N", "3a", 0.0959, 0.8902, 0.1439], ["N", "3a", 0.1289, 0.5952, 0.8288], ["N", "3a", 0.4591, 0.2202, 0.9119], ["O", "3a", 0.0215, 0.2504, 0.4391], ["O", "3a", 0.0593, 0.8059, 0.2802], ["O", "3a", 0.0695, 0.461, 0.7879], ["O", "3a", 0.0923, 0.639, 0.9692], ["O", "3a", 0.1147, 0.109, 0.376], ["O", "3a", 0.2297, 0.6915, 0.7261], ["O", "3a", 0.4019, 0.299, 0.9421], ["O", "3a", 0.4256, 0.1378, 0.7739], ["O", "3a", 0.5543, 0.2226, 0.0228]], "relaxed_in": "r²SCAN", "starting_structure": "a calculated one from the Materials Project"}, "values": {"r²SCAN_gap_without_the_coupling_eV": 3.48, "r²SCAN_gap_with_the_coupling_eV": 3.35, "valence_top_at": "near k = (0.17, 0.21, 0.38)", "conduction_bottom_at": "near k = (0.44, 0.06, 0.04)", "valence_spin_splitting_meV": 1, "conduction_spin_splitting_meV": 22, "conduction_spin_splitting_coefficient_α_eV_Å": 0.21}, "ground_state": {"method": "r²SCAN", "program": "dft", "energy_above_hull_meV_per_atom": 0, "magnetic_order": "none"}, "notes_on_the_results": {"notes": ["Without the coupling, neither edge is a threefold level that lies clear of the other bands, so no split-off energy is given.", "Spins at the valence edge: the band's two branches lie within 1 meV of each other. The edge is a valley away from the k-points at which time reversal makes them meet, so it has no linear coefficient.", "Spins at the conduction edge: the band's two branches lie 22 meV apart. The edge lies 0.057 Å⁻¹ from M, where time reversal makes them meet, and 5.9 meV lower than the band there. Near M they part by 2αk, with a linear coefficient α of 0.21 eV Å roughly along [1 0 −2], 0.10 roughly along [1 −3 3], and next to nothing at right angles to both. The spins keep mostly to one axis, roughly along [2 2 3]. Their component along it makes up 92% of their squared length, with each direction of k weighted by its splitting squared. The points that are equivalent to it, or nearly, have other axes, and over them all the share is 51%. Rashba's pattern makes up 40% of the spins' squared length, with the same weights.", "The remaining notes are on the crystal's structure and ground state.", "The ground state's band edges weren't searched for again with spin–orbit coupling, so its gap with that may be too wide."]}, "run_times": {"this_property": ["r²SCAN+SOC single point with band energies (45 atoms, 18 k-points, with a search for the band edges over many further k-points): 91 s on 16 vCPUs (AMD EPYC)."]}}